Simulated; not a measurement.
{"formula": "ZnSb2O6", "space_group": "P4_2/mnm", "property": "relaxed structure and ground state", "method": {"name": "PBE0", "program": "dft", "in_general": "The crystal is relaxed with density functional theory in a plane-wave PAW code, using PBE0, a hybrid functional with a quarter of exact exchange, with spin. DFT starts from a learned potential's guess (PET-MAD or PET-OMat) where that lies near the starting structure, and from the starting structure too where the guess goes far. A few collinear magnetic orders are tried wherever a moment survives, and the relaxation keeps the starting symmetry unless such an order lowers it. All this is at 0 K, for perfectly ordered crystals, without zero-point energy, spin–orbit coupling, a Hubbard U or long-range dispersion forces. Here r²SCAN relaxes each crystal first and searches its magnetic orders. PBE0 then relaxes it again on a coarser k-mesh, and its energy is corrected to the usual mesh by the change that r²SCAN shows between the two. In HSE06, where we tested it, that leaves an error of about 2 meV per atom in an insulator, and up to 20 in a metal. Where both functionals give a crystal no moments and a gap of over 0.15 eV, and r²SCAN shows that the coarser mesh displaces its structure, that is corrected in the same way.", "caveats": ["PBE0 is meant for wide gaps. In our tests, those that it put under 5 eV were 0.5 eV too wide on average, though ZnO's and AgCl's were a little too narrow."]}, "values": {"volume_Å3_per_atom": 11.28, "density_g_per_cm3": 6.62, "formation_energy_eV_per_atom": -1.464, "band_gap_eV": 3.58, "least_direct_gap_eV": 3.58, "magnetic_order": "none"}, "structure": {"cell": {"a": 4.681, "c": 9.265}, "sites": [["Zn", "2a", 0, 0, 0], ["Sb", "4e", 0, 0, 0.3321], ["O", "4f", 0.3127, 0.3127, 0], ["O", "8j", 0.3001, 0.3001, 0.3257]], "relaxed_in": "PBE0", "starting_structure": "a measured one from the Crystallography Open Database", "before_relaxation": {"space_group": "P4_2/mnm", "cell": {"a": 4.664, "c": 9.263}, "sites": [["Zn", "2a", 0, 0, 0], ["Sb", "4e", 0, 0, 0.3322], ["O", "4f", 0.315, 0.315, 0], ["O", "8j", 0.304, 0.304, 0.325]]}}, "measured": ["Measured at an unlisted temperature: a = 4.664 Å and c = 9.263 Å (Ercit et al., The Canadian Mineralogist, 2002; COD 9004697). The relaxed volume is 0.8% larger. In the measured cell, the relaxed fractional coordinates put every atom within 0.03 Å of its measured place."], "notes_on_the_results": {"notes": ["Relaxed ZnSb₂O₆: space group P4_2/mnm, 18 atoms in the primitive cell, 11.28 Å³ per atom, 6.62 g/cm³", "Neighbours: Zn has 6 O (2 at 2.07 and 4 at 2.09 Å) [ZnO₆ octahedron, angles 79 to 101°]. Sb has 6 O (2 at 1.97 and 4 at 1.99 Å) [SbO₆ octahedron, angles 77 to 99°]. O1 has 2 Sb at 1.99 Å and 1 Zn at 2.07 Å. O2 has 2 Sb at 1.97 and 1.99 Å and 1 Zn at 2.09 Å. The shortest Zn–Sb distance is 3.08 Å and Sb–Sb 3.11 Å.", "Formation energy: −1.464 eV per atom, from hcp Zn (space group P6_3/mmc), rhombohedral Sb (space group R-3m) and O₂ molecules.", "Magnetism: no moments.", "r²SCAN had relaxed the crystal to 11.32 Å³ per atom.", "Band gap (PBE0): 3.58 eV, direct, at Γ. On this structure r²SCAN's gap is 1.75 eV, and direct. PBE0 is meant for wide gaps. In our tests, those that it put under 5 eV were 0.5 eV too wide on average, though ZnO's and AgCl's were a little too narrow."]}, "run_times": {"this_calculation": ["r²SCAN single point, 4 runs (18 atoms): from 7 s (32 k-points) to 18 s (192 k-points) on 4 vCPUs, summing to 56 s.", "r²SCAN relaxation (18 atoms, 75 k-points, 6 steps): 8 s on 4 vCPUs (AMD EPYC).", "PBE0 relaxation (18 atoms, 32 k-points, 5 steps): 46 s on 16 vCPUs (AMD EPYC).", "r²SCAN single point with band energies (18 atoms, 75 k-points, bands at 58 k-points): 5 s on 16 vCPUs (AMD EPYC).", "r²SCAN single point with band energies (18 atoms, 75 k-points, bands at 15 k-points): 13 s on 4 vCPUs (AMD EPYC).", "PBE0 single point with band energies (18 atoms, 75 k-points, bands at 3 k-points): 19 s on 16 vCPUs (AMD EPYC).", "Together these used 24 vCPU-minutes."]}}